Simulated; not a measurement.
{"formula": "Cu4GaSn", "space_group": "Cmcm", "property": "Mössbauer parameters", "of": {"nucleus": "119Sn"}, "method": {"name": "r²SCAN", "program": "dft", "known_error": "In our tests its isomer shifts missed 27 measured ones by 0.12 mm/s on average, and its splittings were typically a quarter off, and too large for tin(II)."}, "notes": ["The parameters are for atoms at rest. Velocities are for the γ ray of 23.87 keV. The splitting has the sign of eQVzz, for the excited level's tabulated quadrupole moment Q of −132 mb (Stone, IAEA, INDC(NDS)-0833, 2021).", "The isomer shift is against CaSnO₃ or SnO₂, from the density at the nucleus by a straight line that is fitted to the measured shifts of 27 sites. How well it ranks similar crystals hasn't been tested.", "Spin–orbit coupling is left out, which can move the gradients at and beside Sn. In our tests it moved some heavy elements' by next to nothing, and Bi's in Bi₂Se₃ by over half.", "The remaining notes are on the crystal's structure and ground state.", "r²SCAN puts grey tin, the reference for Sn, about 0.1 eV per atom too far below white tin, the metal (against the real difference in Mehl et al., arXiv:2010.07168). So a metal's formation energy can be about 0.1 eV too high for each Sn atom, as our fit to measured intermetallics also finds, with a wide scatter. That changes its energy above the hull only where elemental Sn is a competing phase."], "structure": {"cell": {"a": 3.784, "b": 17.698, "c": 5.1}, "sites": [["Cu", "4a", 0, 0, 0], ["Cu", "4c", 0, 0.4263, 0.25], ["Cu", "8f", 0, 0.1414, 0.4996], ["Ga", "4c", 0, 0.5723, 0.25], ["Sn", "4c", 0, 0.2731, 0.25]], "relaxed_in": "r²SCAN", "starting_structure": "a calculated one from the Alexandria database"}, "values": {"sites": {"Sn": {"isomer_shift_mm_per_s": 1.98, "quadrupole_splitting_mm_per_s": 1.22, "Vzz_1e21_V_per_m2": -14.7, "asymmetry": 0.15, "Vzz_axis": "along b (towards a neighbouring Cu)"}}}, "ground_state": {"method": "r²SCAN", "program": "dft", "energy_above_hull_meV_per_atom": 27, "magnetic_order": "none"}, "notes_on_the_results": {"notes": ["By Löwdin's projections, Sn's valence shell holds 1.57 s and 2.92 p electrons, of which the p orbital along the axis of Vzz holds 1.15 electrons, and the two across it 0.89 each on average. These counts move charge from anions to cations, so they compare only between sites with like neighbours, and to about 0.03 electron. In our tests such counts followed large changes of a gradient, but not always those of about 10%. In a few test crystals an s electron was worth about +3.6 mm/s of shift, and a p electron −0.4."]}, "run_times": {"this_property": ["r²SCAN single point with electric field gradients, 2 runs (12 atoms): 19 s (560 k-points) and 22 s (1,188 k-points) on 16 vCPUs (AMD EPYC).", "r²SCAN single point (12 atoms, 560 k-points): 18 s on 16 vCPUs (AMD EPYC).", "Together these used 16 vCPU-minutes."]}}